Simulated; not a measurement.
{"formula": "Li4FeIrO6", "space_group": "C2", "property": "magnetocrystalline anisotropy and orbital moments", "method": {"name": "r²SCAN with spin–orbit coupling, by second variation with a local stand-in for r²SCAN's exchange–correlation kernel in the spins' response", "program": "dft", "known_error": "Our tests hardly cover such a crystal, and so don't give its error."}, "notes": ["These values belong to the calculated collinear order, which may well not be the real one, and another order would have others.", "Orbital moments are means over a site's atoms, within atomic spheres, in second variation, and positive where parallel to the atom's spin.", "With 4d and 5d ions we have set three insulators against measurements, whose sizes are uncertain by a factor of two or three. For SrRu₂O₆ and NaOsO₃ r²SCAN gave the measured easy axis, but a smaller size, by up to about five times, or fifteen with canting left out. For (NH₄)₂ReF₆, with rubidium standing in for its ammonium, it gave about twice the size that a powder's susceptibility suggests, and the other sign.", "The finest k-mesh has 2,025 points, with 124 empty bands and a smearing of 0.05 eV.", "The anisotropy is for 0 K, and includes the dipolar energy. We haven't tested the orbital moments against measurements.", "An element's sites are numbered as they come in the structure.", "The remaining notes are on the crystal's structure and ground state.", "The ground state's two gaps alone don't show whether spin–orbit coupling has inverted the bands.", "With spin–orbit coupling a gap in r²SCAN+U is usually too narrow, unless the bands are inverted, so it needn't be nearer the real one than the gap without.", "The magnetic orders were compared without spin–orbit coupling, which is strong on Ir, and can change which is lowest.", "r²SCAN+U can choose the wrong magnetic order, or give one to a crystal that really has none."], "caution": "Some of these results are doubtful; see the notes after them.", "values": {"anisotropy_constant_MJ_per_m3": 7.65, "anisotropy_energy_meV_per_magnetic_atom": 2.6, "easy_axis": "[0.94 0 1]", "hard_axis": "[1 0 −0.89]", "direction_is_clear_of_the_known_error": null, "orbital_moments_μB": {"spins along [0.94 0 1]": {"Fe": 0.023, "Ir": 0.224, "O1": -0.018, "O2": 0.014, "O3": -0.02}, "spins along b": {"Fe": 0.033, "Ir": 0.233, "O1": -0.019, "O2": 0.015, "O3": -0.021}}}, "structure": {"cell": {"a": 5.089, "b": 8.855, "c": 5.065, "beta": 109.37}, "sites": [["Li", "2a", 0, 0, 0], ["Li", "2a", 0, 0.3185, 0], ["Li", "2a", 0, 0.6658, 0], ["Li", "2b", 0, 0.1655, 0.5], ["Fe", "2b", 0, 0.8253, 0.5], ["Ir", "2b", 0, 0.4963, 0.5], ["O", "4c", 0.2304, 0.6606, 0.7384], ["O", "4c", 0.2405, 0.4895, 0.2737], ["O", "4c", 0.2487, 0.3373, 0.7336]], "relaxed_in": "r²SCAN+U (U = 2.5 eV on Fe)", "starting_structure": "a calculated one from the Open Quantum Materials Database"}, "ground_state": {"method": "r²SCAN+U", "program": "dft", "energy_above_hull_meV_per_atom": 18, "magnetic_order": "antiferromagnetic"}, "notes_on_the_results": {"notes": ["In the calculated order, spins are opposed in all of the Fe–Ir pairs at 2.91 Å and in all at 2.96 Å. The real crystal's pattern can be another.", "These values may be far off, even in sign, since it is an insulator whose Ir has 3 of one spin's d orbitals, and 1 of the other's, over 80% full. In a 4d or 5d ion with four d electrons, spin–orbit coupling may really cancel the moment.", "Spin–orbit coupling is added to the collinear state by second variation. In r²SCAN the spin moments within atomic spheres are Fe ±3.78, Ir ±0.74, O1 ±0.04, O2 ±0.07, O3 ±0.06 μB. This calculation leaves out the U, so its moments and gap differ from the ground state's. The magnetic atoms are taken to be those of Fe and Ir. Without spin–orbit coupling, and on a rough k-mesh, the gap is about 0.2 eV.", "The easiest direction comes out as [0.94 0 1]. Spins along b cost 2.57 meV per magnetic atom more, and along [1 0 −0.89], the hardest, 34.23. The barrier between the first two is K = 7.65 MJ/m³, to within about 0.01 from the k-points and their smearing.", "In meV per magnetic atom, the energy along b less that along [0.94 0 1] is made of +2.57 from spin–orbit coupling in second variation and +0.00 from the dipolar fields of every atom's moment, an anion's too (without a sample's shape). Half the change in each element's spin–orbit energy is Li +0.00, Fe +0.08, Ir +2.24, O +0.00. That splits what two elements cause together equally between them, and would add up to the first part if second order were exact.", "The DFT code's own check of how the spins respond is poor here, so second variation may be far off a self-consistent result.", "The remaining notes are on the crystal's structure and ground state.", "The crystal has moments on Ir, which has no U, and in our tests on such compounds so narrow a gap in r²SCAN+U was typically a seventh of HSE06's."]}, "run_times": {"this_property": ["r²SCAN single point with force-theorem magnetic anisotropy, 3 runs (24 atoms, 75 k-points, spin-polarised): from 1.9 min to 13 min (2,025-point k-mesh for the non-self-consistent bands) on 16 vCPUs, summing to 17 min.", "pymatgen, Ewald sums of magnetic dipoles: 1 s on 4 vCPUs (Intel Xeon).", "Together these used 4.6 vCPU-hours."]}}